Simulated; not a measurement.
{"formula": "GeTe2", "space_group": "C2/c", "property": "surface energy and work function", "of": {"face": "(0 0 1)", "terminations": ["half a plane of Ge, with Te at 0.72 Å beneath it as cut", "half a plane of Ge, with Te at 0.72 Å beneath it as cut"]}, "method": {"name": "r²SCAN+rVV10 on a slab", "program": "dft"}, "notes": ["The cut leaves half of one plane on each side, and a face that ends in a whole plane can have very different values.", "The cut breaks 5.3 Ge–Te (2.60 to 2.61 Å) bonds per nm², for the two new faces together.", "The slab's two sides end in the same planes, but their atoms may lie differently, so its energy and stress are their means, and any pair of numbers has one for each.", "The slab is bare and stoichiometric. A learned potential (PET-OMat) chose its cut and starting positions, from which r²SCAN+rVV10 relaxed it, with its middle held.", "The values leave out spin–orbit coupling."], "caution": "Some of these results are doubtful; see the notes after them.", "structure": {"cell": {"a": 11.08, "b": 6.756, "c": 6.626, "beta": 122.22}, "sites": [["Ge", "4e", 0, -0.0011, 0.25], ["Te", "8f", 0.1389, 0.2271, 0.6222]], "relaxed_in": "r²SCAN+rVV10", "starting_structure": "a calculated one from the Alexandria database", "slab": {"atoms": 36, "thickness_A": 16.8, "surface_cell": {"a": 6.49, "b": 11.55, "gamma": 92.7}}}, "values": {"mean_surface_energy_J_per_m2": null, "work_function_eV": null}, "ground_state": {"method": "r²SCAN+rVV10", "program": "dft", "energy_above_hull_meV_per_atom": 60, "magnetic_order": "none"}, "notes_on_the_results": {"notes": ["More than 3.5 Å below the face, neighbouring atoms move 1.1 Å against each other as the slab relaxes, so it may no longer be a piece of this crystal. So its figures are unreliable, and none is given as a value.", "The remaining notes are on the crystal's structure and ground state.", "Another structure of this formula, one built by analogy with a form of GeSe₂, in space group I-42d, whose strongest bonds, judged by their lengths, form a three-dimensional network, lies 35 meV per atom below the crystal."], "on_the_method": {"known_error": "None applies, since it gives no value."}}, "run_times": {"this_property": ["The learned potential PET-OMat, first guess at the structure, which DFT may not use (6 atoms): 9 s on 4 vCPUs (Intel Xeon).", "The learned potential PET-OMat, screening and relaxations of candidate slabs, 3 runs (at most 112 atoms): from 45 s (1 face) to 3.0 min (13 faces) on 16 vCPUs (AMD EPYC), summing to 4.9 min.", "r²SCAN+rVV10 relaxation in a fixed cell, 5 runs (cell with vacuum): from 24 s (18 atoms, 36 k-points, 5 steps) to 5.5 min (36 atoms, 24 k-points, 10 steps) on 16 vCPUs, summing to 11 min.", "r²SCAN+rVV10 single point, 10 runs: from 13 s (6 atoms, 972 k-points) to 2.1 min (36 atoms, 40 k-points, cell with vacuum) on 16 vCPUs, summing to 7.9 min.", "r²SCAN+rVV10 single point with band energies, 2 runs (18 atoms, cell with vacuum): 62 s (72 k-points, bands at 16 k-points) and 99 s (81 k-points, bands at 20 k-points) on 16 vCPUs (Intel Xeon).", "Together these used 7.0 vCPU-hours.", "These runs were for 5 cuts of its faces together."]}}